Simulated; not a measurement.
{"formula": "Rb4SnSiTe6", "space_group": "P1", "property": "electric field gradients and quadrupole couplings", "method": {"name": "r²SCAN+rVV10", "program": "dft", "known_error": "In our tests on 74 crystals, 83 quadrupole couplings of various elements lay typically 10% from the measured ones, and within 25% four times in five, though small ones can be far off."}, "notes": ["The gradients are for atoms at rest. Vzz is the tensor's principal value of largest size. A coupling is the size of eQVzz/h, for the isotope's tabulated quadrupole moment Q (Stone, IAEA, INDC(NDS)-0833, 2021). A site's number counts its element's sites in the structure's order.", "Spin–orbit coupling is left out, which can move the gradients at and beside Sn and Te. In our tests it moved some heavy elements' by next to nothing, and Bi's in Bi₂Se₃ by over half.", "The remaining notes are on the crystal's structure and ground state.", "The gap in r²SCAN+rVV10 is typically 20 to 30% too narrow, by our tests."], "caution": "Some of these results are doubtful; see the notes after them.", "values": {"sites": {"Rb1": {"Vzz_1e21_V_per_m2": 3.18, "asymmetry": 0.93, "Vzz_axis": "at 61° to its shortest bond (to Te)", "isotope": "87Rb", "quadrupole_coupling_size_MHz": 10.3, "highest_NQR_line_MHz": 5.82}, "Rb2": {"Vzz_1e21_V_per_m2": 2.45, "asymmetry": 0.32, "Vzz_axis": "at 61° to its shortest bond (to Te)", "isotope": "87Rb", "quadrupole_coupling_size_MHz": 7.91, "highest_NQR_line_MHz": 4.02}, "Rb3": {"Vzz_1e21_V_per_m2": -2.13, "asymmetry": 0.94, "Vzz_axis": "at 40° to its shortest bond (to Te)", "isotope": "87Rb", "quadrupole_coupling_size_MHz": 6.86, "highest_NQR_line_MHz": 3.91}, "Rb4": {"Vzz_1e21_V_per_m2": -2.82, "asymmetry": 0.76, "Vzz_axis": "at 36° to its shortest bond (to Te)", "isotope": "87Rb", "quadrupole_coupling_size_MHz": 9.1, "highest_NQR_line_MHz": 4.96}, "Sn": {"Vzz_1e21_V_per_m2": -10.1, "asymmetry": 0.94}, "Si": {"Vzz_1e21_V_per_m2": 2.56, "asymmetry": 0.92}, "Te1": {"Vzz_1e21_V_per_m2": -49.8, "asymmetry": 0.5}, "Te2": {"Vzz_1e21_V_per_m2": 53.9, "asymmetry": 0.13}, "Te3": {"Vzz_1e21_V_per_m2": 60.7, "asymmetry": 0.13}, "Te4": {"Vzz_1e21_V_per_m2": -50.2, "asymmetry": 0.55}, "Te5": {"Vzz_1e21_V_per_m2": 62.4, "asymmetry": 0.07}, "Te6": {"Vzz_1e21_V_per_m2": 55.2, "asymmetry": 0.06}}}, "structure": {"cell": {"a": 7.474, "b": 8.047, "c": 9.52, "alpha": 73.67, "beta": 73.2, "gamma": 67.24}, "sites": [["Rb", "1a", 0, 0, 0], ["Rb", "1a", 0.2472, 0.3356, 0.2078], ["Rb", "1a", 0.4646, 0.7366, 0.4315], ["Rb", "1a", 0.729, 0.0559, 0.6376], ["Sn", "1a", 0.7217, 0.5894, 0.0048], ["Si", "1a", 1.0062, 0.4723, 0.6329], ["Te", "1a", 0.1026, 0.5726, 0.8325], ["Te", "1a", 0.2067, 0.1532, 0.6057], ["Te", "1a", 0.5083, 0.9396, 0.0315], ["Te", "1a", 0.6536, 0.4778, 0.7733], ["Te", "1a", 0.7318, 0.3244, 0.252], ["Te", "1a", 0.9913, 0.7142, 0.4042]], "relaxed_in": "r²SCAN+rVV10", "starting_structure": "a calculated one from the Open Quantum Materials Database"}, "ground_state": {"method": "r²SCAN+rVV10", "program": "dft", "energy_above_hull_meV_per_atom": 18, "magnetic_order": "none"}, "notes_on_the_results": {"notes": ["Where the asymmetry is near 1, Vzz's sign and axis say little."]}, "run_times": {"this_property": ["r²SCAN+rVV10 single point with electric field gradients (12 atoms, 90 k-points): 34 s on 16 vCPUs (Intel Xeon)."]}}